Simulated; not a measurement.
{"formula": "VPd3Au12", "space_group": "P4/mmm", "property": "orbital make-up of the electronic states", "method": {"name": "r²SCAN, with Löwdin's projections of the states", "program": "our DFT code", "known_error": "In our tests on 61 crystals, our DFT code and VASP agreed within 0.05 eV on a centre and 1 point on a share nine times in ten, but another choice of orbitals often changes a share by 10 to 60% of itself, and typically moves a centre by 0.1 eV, or by 0.3 for an early metal's d and 0.7 for a metal's p."}, "notes": ["Our DFT code projects the states on free atoms' orbitals, made orthogonal by Löwdin's method, and our own script averages over energy, so counts and shares are approximate.", "A shell's centre is the mean energy of the middle 80% of its filled states, over all its element's atoms, and its marks are the means around their 10% and 90% points. Its count includes its share of the bonds, so a formally empty shell has one too.", "Energies are from the Fermi level, and states are counted down to −12 eV, or −17 for V 3d. A shell may have gaps between its marks, so its centre is a mean and needn't be a level. Weight in a distant band can pull a mark far out, and the centre too.", "Densities of states are of both spins, and are converged to about 5%, except beside narrow peaks and in dips. Those at the Fermi level are averaged over about 0.1 eV, so beside a steep edge they take in its tail.", "These states are calculated without spin–orbit coupling, which would split Au 5d.", "The remaining notes are on the crystal's structure and ground state.", "r²SCAN can give a metal moments that are too large, or that the real one lacks, and can choose the wrong order."], "caution": "Some of these results are doubtful; see the notes after them.", "structure": {"cell": {"a": 4.085, "c": 16.179}, "sites": [["V", "1a", 0, 0, 0], ["Pd", "1b", 0, 0, 0.5], ["Pd", "2g", 0, 0, 0.2506], ["Au", "1c", 0.5, 0.5, 0], ["Au", "1d", 0.5, 0.5, 0.5], ["Au", "2h", 0.5, 0.5, 0.2508], ["Au", "4i", 0, 0.5, 0.1245], ["Au", "4i", 0, 0.5, 0.3754]], "relaxed_in": "r²SCAN", "starting_structure": "a calculated one from the Alexandria database"}, "values": {"filled_shells": {"V 3d": {"electrons_per_atom": 3.8, "centre_eV": -1.35, "lower_mark_eV": -5.1, "upper_mark_eV": -0.2}, "Pd 4d": {"electrons_per_atom": 9.5, "centre_eV": -2.02, "lower_mark_eV": -4.9, "upper_mark_eV": -0.9}, "Au 5d": {"electrons_per_atom": 9.7, "centre_eV": -4.3, "lower_mark_eV": -6.2, "upper_mark_eV": -2.0}}, "states_at_the_fermi_level_per_eV_per_atom": 0.48, "mean_states_per_eV_per_atom_in_ranges_from_the_fermi_level": {"−1.5 to 0 eV": 1.01, "−0.3 to 0 eV": 0.42, "0 to 0.3 eV": 0.45, "0 to 1.5 eV": 0.33}, "shares_at_the_fermi_level_percent": {"Au 5d": 27, "V 3d": 26, "Pd 4d": 6, "the rest": 40}, "states_at_the_fermi_level_per_eV_per_atom_of_its_element": {"V 3d": 2.02, "Pd 4d": 0.16, "Au 5d": 0.17}}, "ground_state": {"method": "r²SCAN", "program": "our DFT code", "energy_above_hull_meV_per_atom": 28, "magnetic_order": "antiferromagnetic"}, "notes_on_the_results": {"notes": ["Within 1.5 eV of the Fermi level the density of states, per eV and atom and averaged over about 0.1 eV, is highest (2.03) at the lower end of that range. Within 1.5 eV of the Fermi level it is lowest (0.19) at +0.70 eV.", "The rest of the states lies in shells that aren't named, such as most elements' outer s, or in no orbital, as between the atoms. At the Fermi level it is so large that the named shells are a poor description. Most metals' empty p shells aren't projected on, so their neighbours' counts and shares take in part of that weight."]}, "run_times": {"this_property": ["Our DFT code, r²SCAN single point with density of states (32 atoms, 108 k-points, 576-point k-mesh for the density of states, spin-polarised): 19 min on 32 vCPUs (Intel Xeon)."]}}